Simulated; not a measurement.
{"formula": "Rb2Zn2AsP", "space_group": "P-6m2", "property": "point defect", "of": {"defect": "C on As's site"}, "method": {"name": "HSE06 supercell at one k-point, with the atoms held where r²SCAN+rVV10 left them after a search in PBEsol, and corrected for its size", "program": "VASP 6.6.1, with our DFT code for the band gap and the permittivities, our DFT code for the step to the valence-band top, and pydefect 0.10.1 for the correction", "known_error": "Only two deep acceptors' levels were checked, which were 0.06 and 0.13 eV deeper than measured. Any check of this hybrid's levels against measurement, here or in the notes, used r²SCAN's step from the supercell's highest filled level to the valence-band top. None was repeated with the hybrid's own step, which is used here. That step is calculated in our DFT code, and is taken to be the same in VASP."}, "notes": ["Charges from +1 to −1 were calculated, in a supercell of 54 atoms whose images lie 10.8 Å apart. There, at one mean-value k-point, away from Γ, VASP relaxed eight defect structures with PBEsol, and then, with r²SCAN+rVV10, the best at each charge that the defect held. A relaxation stops, often at its first step in the second functional, once it is predicted to gain under 4 meV more in the first or 8 meV in the second, and that gain is counted. One that runs out of steps may have up to 50 meV left. The size correction (after Kumagai and Oba) uses a static permittivity of 6.7 to 13.0 by axis.", "Only the nearest neighbours are listed, so longer bonds may be left out."], "caution": "Some of these results are doubtful; see the notes after them.", "values": {"host_band_gap_eV": 1.18, "stable_charges": [0, -1], "transition_levels": [{"charges": "0/-1", "above_valence_band_eV": null, "below_conduction_band_eV": null}]}, "structure": {"cell": {"a": 4.144, "c": 10.777}, "sites": [["Rb", "2g", 0, 0, 0.2472], ["Zn", "1c", "1/3", "2/3", 0], ["Zn", "1f", "2/3", "1/3", 0.5], ["As", "1d", "1/3", "2/3", 0.5], ["P", "1e", "2/3", "1/3", 0]], "relaxed_in": "r²SCAN+rVV10", "starting_structure": "a calculated one from the Open Quantum Materials Database"}, "ground_state": {"method": "r²SCAN+rVV10", "program": "our DFT code", "energy_above_hull_meV_per_atom": 7, "magnetic_order": "none"}, "notes_on_the_results": {"notes": ["VASP then ran HSE06 on three of the defect's structures and on the perfect cell, with the atoms held. Those are the states that were stable in r²SCAN or might become so, and the hybrid hasn't tested any other charge. The valence-band top is the perfect cell's highest level, moved by HSE06's own step from its k-point to the true top, and the gap of 1.2 eV is HSE06's by our DFT code. The step from the perfect cell's highest filled level to the valence-band top is 0.30 eV, by two HSE06 runs in our DFT code on r²SCAN+rVV10's structures: the perfect supercell at its one k-point, and the crystal's own cell on a k-mesh. Having only one k-point shifts that level, usually downwards through the exact exchange, and counting the step from it cancels that error.", "A carrier is widely spread in the hybrid. In so small a cell its exchange with itself and the size correction then make its level too deep, so that isn't settled. In our tests such acceptors came out 0.15 to 0.35 eV deeper than measured.", "As the Fermi level rises through the gap, the defect's charge goes from 0 to −1. (0/−1) isn't settled, and came out 0.25 eV above the valence-band top and 0.93 eV below the conduction-band bottom. No positive state was found to be stable in the gap (though the crossing (+1/0) lies only 0.33 eV inside the valence band).", "Counting from the valence-band top, the study from r²SCAN+rVV10's energies, in the same gap, has (0/−1) at 0.14 eV.", "At a charge of −1, it has 3 Zn at 1.96 Å, where As had 3 Zn at 2.39 Å. At a charge of 0, with one unpaired electron, it has 3 Zn at 1.96 Å, where As had 3 Zn at 2.39 Å.", "At a charge of 0 a carrier has a wide orbital, which in so small a cell gains up to 0.09 eV too much by exchange with itself, so it may be bound that much less.", "At a charge of +1 at least one starting structure didn't settle, or rearranged the whole cell, and is left out.", "The remaining notes are on the crystal's structure and ground state.", "At its size, the gap in r²SCAN+rVV10 is typically 20 to 40% too narrow, by our tests, and can be under half the real one."]}, "run_times": {"this_property": ["Our DFT code, r²SCAN single point, 2 runs (6 atoms): 12 s (324 k-points) and 13 s (108 k-points) on 4 vCPUs (Intel Xeon).", "Our DFT code, r²SCAN single point with band energies, 3 runs (6 atoms): from 11 s (192 k-points, bands at 3 k-points) to 33 s (192 k-points, bands at 87 k-points) on 4 vCPUs (Intel Xeon), summing to 56 s.", "Our DFT code, HSE06 single point with band energies (6 atoms, 147 k-points, bands at 1 k-point): 38 s on 16 vCPUs (Intel Xeon).", "Our DFT code, r²SCAN DFPT Γ-point phonons, permittivity and Born charges with their ground state (6 atoms, 192 k-points, 3,200-point k-mesh for the density and further k-points of its own for the field's response): 1.7 min on 16 vCPUs (Intel Xeon).", "pydefect, finite-size charge corrections, 10 runs: 2 to 3 s each on 4 vCPUs, summing to 23 s.", "Our DFT code, HSE06 single point of the perfect supercell for the step to the valence-band top (54 atoms, 1 k-point): 23 s on 16 vCPUs (Intel Xeon).", "Our DFT code, HSE06 single point with band edges for the step to the valence-band top (6 atoms, 147 k-points): 13 s on 16 vCPUs (Intel Xeon).", "Its runs, timed or not, include those on the perfect crystal, and the semilocal search for the defect's structures."]}}